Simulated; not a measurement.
{"step": "Ni(CH3NC(CH3)NCH2)(Me-amd)* → Ni(Me-amd)* + CH3NC(CH3)NCH2*", "abbreviations": {"Me-amd": "N,N'-dimethylacetamidinate, C4H9N2"}, "face": "NiSi(111)", "about": "Part of a network of reactions for the thermal atomic layer deposition of NiSi on itself. The slab was cut from the crystal at rev-vdW-DF2's lattice (a = 5.156, b = 3.364, c = 5.600 Å), and is 8.2 Å thick, with its lowest 57% of atoms held and Ni and Si outermost. In rev-vdW-DF2 it had the lowest surface energy, by only 1 to 3%, of 39 endings of 9 low-index faces that aren't polar, each in its smallest cell, at chemical potentials midway between those of the film's equilibria with its two neighbouring solids. In rev-vdW-DF2's tests of this slab with Cl, CO and an adatom, a finer k-mesh than the energies' moved an energy of adsorption by up to 0.01 eV (0.8%), a wider cell (where the site was the same) by 0.009 eV (0.7%), and more held layers by 0.03 eV (2.3%), where the percentages are of those energies' mean size.", "method": "Plane-wave PAW DFT in our DFT code. rev-vdW-DF2 made the structures and vibrations, from starts that learned potentials proposed, and r²SCAN+rVV10, optB88-vdW and RPBE are single points on those structures. optB88-vdW is close kin to rev-vdW-DF2, so their agreement shows little, and RPBE has no dispersion, so it binds large fragments too weakly. A star marks what is adsorbed. Each fragment is alone in its cell on a clean face, where a film that grows is crowded and rough. Energies are electronic, with no zero-point energy unless they say so. The slab is Ni56Si64, with its lowest 68 atoms held, in a cell of 1.54 nm² by 27.5 Å, with a dipole correction. Its k-mesh is 2×2 shifted for structures and 3×3 shifted for energies, which are extrapolated from a Gaussian smearing of 0.2 eV. Each energy had a search for lower electronic states. rev-vdW-DF2's also tested for a magnet, and the other methods have spin only where it found one. Wavenumbers are with the slab held still, so by the reduced mass the stretch of a bond to one of its atoms is too low, by up to about half where that atom is much the lighter. Reactants and products are each at their lowest found, and apart, from runs that aren't among those timed here. Atoms count as bonded within 1.22 times the sum of their covalent radii plus 0.1 Å, and hollows of different stacking aren't told apart.", "search": "The learned potential PET-MAD began 32 scans, and refined the lowest, which it also tried at 24 other places. Another learned potential climbed from 32 copies of the lowest tops. A second search began from a low pose of Ni(CH3NC(CH3)NCH2)(Me-amd)* that DFT had relaxed. DFT tried 3 of the lowest paths, and a lower one may exist. Moves between sites and conformers are taken to be faster than the step. One calculator jumped between all these structures, which is the likely cause of any warning on its trajectory's energy.", "known_errors": ["Against 15 barriers of small molecules on Ru, Rh, Ir and NiAl, derived from measurements (three are those of functionals that match molecular beams, one of them RPBE), the mean absolute error was 0.41 eV (46% of the mean size) in rev-vdW-DF2, 0.50 (55%) in r²SCAN+rVV10, 0.35 (39%) in optB88-vdW and 0.16 (18%) in RPBE. On average rev-vdW-DF2 put the 7 from the gas 0.56 eV (77%) too low, the 5 splittings on the surface 0.29 eV (31%) too low and the 3 recombinations 0.28 eV (22%) too high. In rev-vdW-DF2, 29 differences between them of over 0.2 eV (0.87 on average) were 58% off, and 86% had the right sign. So rev-vdW-DF2 missed our pass mark (0.2 eV and 25%, with differences under 50% off and 85% right in sign). RPBE met it. Trends between faces are barely tested. No measured case had a halogen, a precursor or a large ligand, or was on Mo or a silicide.", "In all 26 whole reactions that were checked against tabulated enthalpies (of metal halides, carbonyls and RuO₄), all four methods put the way from the gaseous precursor to the film too far uphill, by a mean 1.6 to 1.9 eV a molecule (47% to 57% of the mean size). Their spread doesn't show this error, and how it's shared among the steps is unknown.", "A random 162 steps were searched again on PET-MAD alone, about three times as hard and from another seed. In rev-vdW-DF2 its top was over 0.1 eV lower (about 14% of a typical barrier) in 24, and that much higher in 11. Only 10 of the lower ones were converged saddles that lead to the products, and those were at most 0.5 eV lower.", "As a test of the program alone, VASP made r²SCAN+rVV10 single points on the same structures for 1099 steps of smaller fragments without spin. Its barriers differed from our DFT code's by a mean 0.004 eV (0.6% of their mean size), and by at most 0.03."], "outcome": "The top is a saddle that was converged on DFT's forces, with a negative curvature along its mode. DFT relaxations from its two sides gave the structures before and after it. Those could stop at 0.05 eV/Å, so either may be a shelf and no true minimum.", "top_above_the_reactants_eV": {"rev-vdW-DF2": 1.06, "r²SCAN+rVV10": 1.17, "optB88-vdW": 1.0, "RPBE": 0.81, "range": "0.36 eV, 36% of their mean size (0.17 eV without RPBE)"}, "reaction_energy_eV": {"rev-vdW-DF2": -0.33, "r²SCAN+rVV10": -0.32, "optB88-vdW": -0.28, "RPBE": -0.57, "range": "0.29 eV, 77% of their mean size (0.05 eV without RPBE)", "signs": "agree"}, "rates": {"about": "By transition-state theory, at kT/h over the highest in free energy of the top and the two sides, with no tunnelling, diffusion or count of equivalent paths. Where two fragments meet, a constant is per site, and is to be multiplied by both coverages. The adsorbate's atoms vibrate harmonically on a rigid slab, with imaginary modes and those under 50 cm⁻¹ raised to that, which understates the entropy of what is loosely bound.", "°C": [200, 300, 400], "forward": {"rev-vdW-DF2_zero_point_change_to_the_top_eV": -0.07, "rev-vdW-DF2_prefactor_over_the_top_at_300_°C_per_s": "3.8e+13", "log10_rate_constant_per_s": {"rev-vdW-DF2": [3.0, 4.9, 6.3], "r²SCAN+rVV10": [1.8, 3.9, 5.4], "optB88-vdW": [3.6, 5.4, 6.7], "RPBE": [5.7, 7.1, 8.2], "range": [3.9, 3.2, 2.8], "range_without_RPBE": [1.8, 1.5, 1.3]}}, "backward": {"rev-vdW-DF2_zero_point_change_to_the_top_eV": -0.08, "rev-vdW-DF2_prefactor_over_the_top_at_300_°C_per_s": "4.2e+13", "log10_rate_constant_per_s": {"rev-vdW-DF2": [-0.4, 2.1, 3.9], "r²SCAN+rVV10": [-1.5, 1.2, 3.1], "optB88-vdW": [0.7, 3.0, 4.6], "RPBE": [-0.3, 2.2, 4.0], "range": [2.2, 1.8, 1.5], "range_without_RPBE": [2.2, 1.8, 1.5]}}}, "in_rev-vdW-DF2": {"apart": {"Ni(CH3NC(CH3)NCH2)(Me-amd)*": "Ni to 2 Ni and 3 Si; C to 1 Si; N to 1 Si (×2); N to 1 Ni", "Ni(Me-amd)*": "Ni to 3 Ni and 3 Si; N to 1 Si", "CH3NC(CH3)NCH2*": "C to 1 Si; N to 1 Si (×2)"}, "along_the_path": {"before": {"eV_against_the_top_on_the_structures_mesh": -0.62, "parting_Ni1–N11_Å": 2.0, "bonded": "Ni to 1 Ni and 3 Si; C to 1 Si; N to 1 Si (×2)"}, "top": {"eV_against_the_top_on_the_structures_mesh": 0.0, "parting_Ni1–N11_Å": 2.99, "bonded": "Ni to 1 Ni and 3 Si; C to 1 Si; N to 1 Si (×2)"}, "after": {"eV_against_the_top_on_the_structures_mesh": -0.7, "parting_Ni1–N11_Å": 3.92, "bonded": "Ni to 1 Ni and 3 Si; C to 1 Si; N to 1 Si (×2); N to 1 Ni"}}, "at_the_top": {"bonds_to_the_slab_Å": {"Ni1–Si(s)": [2.19, 2.29, 2.33], "Ni1–Ni(s)": [2.57], "C2–Si(s)": [1.92], "N5–Si(s)": [1.86], "N26–Si(s)": [1.81]}, "own_bonds_Å": {"C2–N5": 1.45, "N5–C6": 1.38, "C6–C7": 1.5, "C6–N11": 1.3, "N11–C12": 1.44, "Ni1–N20": 1.95, "C16–N20": 1.47, "N20–C21": 1.32, "C21–C22": 1.51, "C21–N26": 1.38, "N26–C27": 1.47}, "bader_charge_e": -2.17, "bader_charges_e": {"Ni1": -0.15, "C2": -0.28, "N5": -1.39, "C6": 1.04, "C7": 0.01, "N11": -1.15, "C12": 0.37, "C16": 0.32, "N20": -1.11, "C21": 1.01, "C22": 0.01, "N26": -1.39, "C27": 0.31}, "work_function_eV": {"clean": 4.92, "with_it": 3.55}, "d_band_centre_of_the_bonded_atoms_when_clean_eV": -1.9, "largest_move_of_a_slab_atom_Å": 0.39, "wavenumbers_cm-1": "87i 26 32 63 85 89 100 112 116 130 139 139 156 160 178 181 200 218 225 234 249 280 283 310 322 373 409 507 510 526 550 570 649 655 716 814 823 953 968 997 998 1021 1034 1066 1067 1086 1105 1107 1121 1135 1146 1149 1186 1313 1317 1345 1348 1378 1383 1399 1404 1413 1417 1423 1429 1431 1436 1438 1444 1448 1453 1520 1589 2863 2871 2901 2904 2917 2918 2937 2938 2948 2960 2975 2999 3002 3004 3006 3056 3073", "structure_Å": "Ni1 0.00 0.00 0.95; C2 4.00 -0.09 1.72; H3 4.88 0.46 2.09; H4 3.80 -0.93 2.42; N5 2.84 0.77 1.57; C6 2.44 1.62 2.58; C7 3.30 1.75 3.80; H8 4.25 2.25 3.54; H9 2.80 2.35 4.57; H10 3.55 0.77 4.22; N11 1.34 2.28 2.35; C12 0.81 3.28 3.23; H13 0.27 2.82 4.08; H14 1.57 3.97 3.64; H15 0.09 3.89 2.67; C16 -1.30 -0.98 3.21; H17 -2.24 -1.56 3.16; H18 -1.11 -0.72 4.27; H19 -0.49 -1.64 2.87; N20 -1.35 0.20 2.35; C21 -2.20 1.16 2.65; C22 -2.99 1.09 3.93; H23 -3.45 0.09 4.02; H24 -2.35 1.23 4.82; H25 -3.80 1.83 3.96; N26 -2.43 2.23 1.82; C27 -2.95 3.47 2.40; H28 -2.69 4.30 1.73; H29 -4.06 3.47 2.49; H30 -2.50 3.67 3.38; Si(s) -1.51 -0.07 -0.64; Ni(s) -0.17 2.08 -0.56; Si(s) 1.88 0.98 0.00; Si(s) 1.21 -1.56 -0.20; Si(s) 4.47 -0.76 -0.01; Si(s) -2.39 2.13 0.00"}}, "notes": ["Whatever has over nine atoms other than H is in a wider cell than the rest. Each energy is taken against its own cell's clean slab."], "run_times": ["a search for a fragment's poses with the learned potential PET-MAD (150 atoms): 2,152 s on 16 vCPUs (Intel Xeon).", "a search for a step's saddles with the learned potential PET-MAD, 2 runs (150 atoms): 2,689 to 3,390 s each on 16 vCPUs (AMD EPYC).", "rev-vdW-DF2 search for a saddle and its ends in our DFT code, with the learned potential PET-MAD choosing the steps, 3 runs (150 atoms): 1,194 to 1,879 s each on 16 vCPUs (AMD EPYC, Intel Xeon).", "rev-vdW-DF2 relaxation of a slab in our DFT code (120 atoms): 55 s on 16 vCPUs (AMD EPYC).", "rev-vdW-DF2 single point on a slab in our DFT code, with a search for lower electronic states, 3 runs (120 to 150 atoms): 36 to 711 s each on 16 vCPUs (AMD EPYC).", "r²SCAN+rVV10 single point on a slab in our DFT code, with a search for lower electronic states, 2 runs (120 to 150 atoms): 214 to 265 s each on 16 vCPUs (AMD EPYC).", "optB88-vdW single point on a slab in our DFT code, with a search for lower electronic states, 2 runs (120 to 150 atoms): 69 to 178 s each on 16 vCPUs (AMD EPYC, Intel Xeon).", "RPBE single point on a slab in our DFT code, with a search for lower electronic states, 2 runs (120 to 150 atoms): 54 to 72 s each on 16 vCPUs (AMD EPYC).", "searches for saddles and their ends with a learned potential, and not DFT (150 atoms): 15 s on one shared H100.", "rev-vdW-DF2 force constants of an adsorbate by finite differences in our DFT code, 5 runs (150 atoms): 1,173 to 3,645 s each on 16 vCPUs (AMD EPYC, Intel Xeon)."]}